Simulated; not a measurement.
{"formula": "K2TlAcO4", "space_group": "P2/m", "property": "electric field gradients and quadrupole couplings", "method": {"name": "r²SCAN", "program": "dft", "known_error": "In our tests on 74 crystals, 83 quadrupole couplings of various elements lay typically 10% from the measured ones, and within 25% four times in five, though small ones can be far off."}, "notes": ["The gradients are for atoms at rest. Vzz is the tensor's principal value of largest size. A coupling is the size of eQVzz/h, for the isotope's tabulated quadrupole moment Q (Stone, IAEA, INDC(NDS)-0833, 2021). A site's number counts its element's sites in the structure's order.", "Spin–orbit coupling is left out, which can move the gradients at and beside Tl. In our tests it moved some heavy elements' by next to nothing, and Bi's in Bi₂Se₃ by over half.", "We haven't compared a gradient at Tl and Ac with measurement, so the known error doesn't cover it.", "The remaining notes are on the crystal's structure and ground state.", "With spin–orbit coupling a gap in r²SCAN is usually too narrow, so it needn't be nearer the real one than the gap without."], "values": {"sites": {"K1": {"Vzz_1e21_V_per_m2": -3.7, "asymmetry": 0.59, "Vzz_axis": "at 32° to its shortest bond (to O)", "isotope": "39K", "quadrupole_coupling_size_MHz": 5.39, "highest_NQR_line_MHz": 2.85}, "K2": {"Vzz_1e21_V_per_m2": -1.66, "asymmetry": 0.16, "Vzz_axis": "at 42° to its shortest bond (to O)", "isotope": "39K", "quadrupole_coupling_size_MHz": 2.42, "highest_NQR_line_MHz": 1.21}, "Tl": {"Vzz_1e21_V_per_m2": 11.8, "asymmetry": 0.33}, "Ac": {"Vzz_1e21_V_per_m2": 39.6, "asymmetry": 0.32}, "O1": {"Vzz_1e21_V_per_m2": -8.43, "asymmetry": 0.67, "isotope": "17O", "quadrupole_coupling_size_MHz": 5.22, "highest_NQR_line_MHz": 1.46}, "O2": {"Vzz_1e21_V_per_m2": 8.58, "asymmetry": 0.15, "isotope": "17O", "quadrupole_coupling_size_MHz": 5.31, "highest_NQR_line_MHz": 1.59}}}, "structure": {"cell": {"a": 6.168, "b": 3.701, "c": 6.633, "beta": 108.88}, "sites": [["K", "1a", 0, 0, 0], ["K", "1e", 0.5, 0.5, 0], ["Tl", "1f", 0, 0.5, 0.5], ["Ac", "1g", 0.5, 0, 0.5], ["O", "2m", 0.2181, 0, 0.7024], ["O", "2n", 0.2516, 0.5, 0.2974]], "relaxed_in": "r²SCAN", "starting_structure": "a calculated one from the Alexandria database"}, "ground_state": {"method": "r²SCAN", "program": "dft", "energy_above_hull_meV_per_atom": 62, "magnetic_order": "none"}, "notes_on_the_results": {"notes": ["The remaining notes are on the crystal's structure and ground state.", "At its size, the gap in r²SCAN is typically 20 to 40% too narrow, by our tests, and can be under half the real one."]}, "run_times": {"this_property": ["r²SCAN single point with electric field gradients (8 atoms, 270 k-points): 24 s on 4 vCPUs (Intel Xeon)."]}}